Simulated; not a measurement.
{"subject": "A step of wet etching: the Si–O bond of Si(OH)F₂–OSiH₃, attacked in water by H₃O⁺ (hydrolysis), with no further water molecules", "context": "The cluster is a free molecule that stands for one site of SiO₂, with no lattice to hold it. The etchant is met in acid baths. Clusters and etchants are crossed systematically, so this needn't be a workable etch, and one step's rate isn't a film's etch rate.", "cluster_smiles": "O[Si:1](F)(F)[O:2][SiH3]", "etchant_smiles": "[OH3+:3]", "numbered_atoms": "1 is the centre, 2 leaves it, and 3 or an atom like it attacks. Protons on N, O, S and halogens are free to move, so the names are of the starting forms.", "total_charge": 1, "method": {"search": "A learned potential (OrbMol-v2), with a correction for the solvent that we fitted to DFT, searched at random for the complexes, intermediates and saddles, with protons passing directly or by way of the other molecules. It kept only paths on which the named etchant breaks the named bond, though a water may bind the centre too, and which leave the cluster's other bonds whole. So an attack by another of the molecules, on another bond or on a capping group may be faster. Most of that search ran on a quicker network that we taught to copy the potential, which then refined the lowest. All structures are closed shells, so no path by way of radicals, or of the solid's own electrons and holes, was searched.", "structures_and_vibrations": "B3LYP-D4 in PySCF, in a C-PCM continuum of water with SMD's radii (but at least 2 Å for metals), then converged the lowest candidates, followed each saddle downhill to both its ends by relaxations in short steps, and gave the vibrations, by differences of its forces. Its basis is def2-SVP on H to F, and def2-TZVP on heavier atoms without the main groups' f functions, with diffuse functions on N, chalcogens and halogens. Every structure, vibration and energy here is from DFT or beyond. ", "energies": "Final energies are single points by PySCF, in the def2-TZVPD basis with density fitting, in SMD's continuum of water at 25 °C, with SMD18's radii for Br and I and at least 2 Å for each metal. Elements past Kr have def2's scalar-relativistic core potentials, and there is no other relativity, no spin–orbit coupling and no counterpoise correction. The second continuum is C-PCM, with 1.2 times the van der Waals radii (1.32 Å for H, and at least 2.4 Å for metals) and no surface tensions. The values in a vacuum are on the same structures. There most ions with two or more negative charges don't bind their last electrons, which only the basis holds in. CCSD(T) is a composite estimate of its basis limit in a vacuum, with ωB97M-V's solvation energy added: Hartree–Fock in quadruple zeta, MP2's correlation extrapolated from triple and quadruple zeta (both by PySCF), and Psi4's DLPNO-CCSD(T) less its local MP2 in triple zeta, with its normal cut-offs, but for a tight one on pairs and looser ones on triples. The bases are jun-cc-pV(n+d)Z for H, B to F and Al to Cl, cc-pwCVnZ for the d block, and aug-cc-pwCVnZ less its highest diffuse shell for the heavier p block, with core potentials from Cu on. The d block's outer cores and the heavier p block's d shells are correlated, and other cores are frozen. On 14 small reactions of ours, the local approximation was 0.014 eV (0.6% of their mean size) from canonical CCSD(T) on average, and at most 0.04 eV (3%), and bound every complex a little too weakly.", "charges_and_bond_orders": "Charges, Wiberg's bond orders (both in intrinsic atomic orbitals) and frontier levels are ωB97M-V's in SMD. Atoms are numbered by their lines in that point's own structure, and angles are in degrees.", "free_energies": "A free energy adds to each method's energy the zero-point and thermal terms of a rigid rotor and harmonic oscillator, with Grimme's free-rotor entropy for soft modes, at 1 mol/L. Each state is the lowest arrangement that was found for it, with no symmetry number or entropy of conformers, so values are for one bond. Changes of conformer and of hydrogen bonds, the moves of protons away from an intermediate's centre or within the reactants' and products' complexes, and a metal's uptake of water are all taken to be fast.", "barriers_and_rates": "The barrier is the largest rise in free energy along the path, from the separate reactants, their complex, or any intermediate that is reached before that rise's top. B3LYP-D4, with estimated thermal terms, judges which minima off the path are so reached. But where such a minimum seemed deep enough to raise the barrier, and its way in lay within about 30 kJ/mol of that top, ωB97M-V at 25 °C settles it for all methods. Every method's barrier is along the path that is lowest by ωB97M-V, which needn't be its own lowest. Rates are Eyring's, with no tunnelling or recrossing. The continuum is that of pure water at 25 °C at every temperature, which is a rough stand-in for a hot or concentrated bath, and its own entropy is counted in the energy. Bringing molecules together costs a gas's entropy here, so a barrier from the separate reactants probably grows too fast with temperature, by roughly 15 kJ/mol in 100 K, and these rates give no reliable activation energy."}, "known_errors": "These calculations missed their check against measurements, in every method. On 31 measured rates of molecules in water, ωB97M-V's barriers are 13 kJ/mol (17%) off on average, which is over a hundredfold in rate. It orders 49 of 53 clearly different pairs of molecules' rates rightly, but its differences are about as far off as the measured ones are large. Against 19 etch rates of Si, Ge and their compounds, each taken as one site's barrier, it's 27 kJ/mol (30%) off, and orders only 16 of 21 clear pairs rightly, so it doesn't predict selectivities. Its 22 activation energies are 30 kJ/mol (51%) too low on average. No molecule tested an oxidation, fluoride's attack on Si, or any bond of Si or Ge but Si–O, and nothing tested HfO₂, ZrO₂, a low-k film or any III–V compound but AlN. For Si–O bonds, ωB97M-V's barriers are 13 kJ/mol (19%) too high on average for four methylsiloxanes with H₃O⁺ and OH⁻, but 30 (30%) too low against six etch rates of silica. The continuum alone hydrates a small ion too weakly, so with few waters the separate reactants lie too high, by tens of kJ/mol where there are none, and the levels above them are too low. The barrier can still be much higher, with so little water to carry a proton or hydrate the group that leaves. Water's own path also runs in such a bath, so a barrier above water's doesn't mean that this etchant slows the step. In our own tests, three new searches in place of the one, with an earlier and less thorough way of following them up, moved 102 barriers by 4 kJ/mol (6%) on average, 13 of them by over 10, and by at most 26. Converging and vibrating the structures again in a triple-zeta basis on every atom moved 21 smaller cases' barriers by 1.2 kJ/mol (1.4%) on average, and by at most 4. The forces leave out the grid's response. Adding it, on a finer grid, moved 34 structures' free energies by 0.3 kJ/mol on average (0.4% of a typical barrier), and by at most 3.", "separate_reactants": {"about": "The zero of every level is the cluster alone at 1 mol/L, and the etchant together with its waters at 1 mol/L, each in the continuum.", "cluster": {"centre": "Si2", "centre's_charge": 2.09, "centre's_neighbours": [{"atoms": "Si2–O5", "group": "O(Si), which leaves", "length_ang": 1.585, "bond_order": 0.78, "charge": -1.02, "hydrogen_bonds_accepted": 0}, {"atoms": "Si2–O1", "group": "OH", "length_ang": 1.609, "bond_order": 0.79, "charge": -0.91, "hydrogen_bonds_accepted": 0, "angle_from_the_leaving_atom": 111}, {"atoms": "Si2–F3", "group": "F", "length_ang": 1.598, "bond_order": 0.64, "charge": -0.58, "hydrogen_bonds_accepted": 0, "angle_from_the_leaving_atom": 110}, {"atoms": "Si2–F4", "group": "F", "length_ang": 1.598, "bond_order": 0.64, "charge": -0.58, "hydrogen_bonds_accepted": 0, "angle_from_the_leaving_atom": 110}], "highest_filled_eV": -11.554, "lowest_empty_eV": 0.622, "imaginary_modes_counted_as_real_per_cm": ["61i"]}, "etchant_with_its_waters": {"molecules": "H₃O⁺", "highest_filled_eV": -15.674}}, "mechanism": "associative: the centre takes a new group, and the bond breaks afterwards", "lowest_path_found": [{"point": "the reactants' complex", "molecules": "Si₂H₄O₂F₂ + H₃O⁺", "free_energy_at_25_C_kJ_per_mol": {"ωB97M-V": 11.7, "PBE0-D3(BJ)": 5.1, "r²SCAN-D4": 8.2, "LC-ωPBE-D3(BJ)": 9.4, "CCSD(T)": 13.3, "ωB97M-V in C-PCM": 8.7}, "energy_without_thermal_terms_by_ωB97M-V_kJ_per_mol": -28.4, "centre": "Si2", "centre's_charge": 2.11, "centre's_neighbours": [{"atoms": "Si2–O5", "group": "O(Si), which leaves", "length_ang": 1.575, "bond_order": 0.8, "charge": -1.02, "hydrogen_bonds_accepted": 0}, {"atoms": "Si2–O1", "group": "OH", "length_ang": 1.63, "bond_order": 0.72, "charge": -0.85, "hydrogen_bonds_accepted": 1, "angle_from_the_leaving_atom": 110}, {"atoms": "Si2–F3", "group": "F", "length_ang": 1.591, "bond_order": 0.66, "charge": -0.57, "hydrogen_bonds_accepted": 0, "angle_from_the_leaving_atom": 111}, {"atoms": "Si2–F4", "group": "F", "length_ang": 1.591, "bond_order": 0.66, "charge": -0.57, "hydrogen_bonds_accepted": 0, "angle_from_the_leaving_atom": 112}]}, {"point": "saddle 1", "what": "Between the two ends of its descents, Si2–O7 forms and H14 moves from O7 to O5.", "unstable_mode_per_cm": "94i", "that_mode_mostly_changes": ["Si2–O7", "O7–H14"], "free_energy_at_25_C_kJ_per_mol": {"ωB97M-V": 94.6, "PBE0-D3(BJ)": 96.4, "r²SCAN-D4": 96.8, "LC-ωPBE-D3(BJ)": 98.0, "CCSD(T)": 99.2, "ωB97M-V in C-PCM": 77.1}, "energy_without_thermal_terms_by_ωB97M-V_kJ_per_mol": 51.3, "centre": "Si2", "centre's_charge": 2.07, "centre's_neighbours": [{"atoms": "Si2–O5", "group": "OH(Si), which leaves", "length_ang": 1.718, "bond_order": 0.55, "charge": -0.81, "hydrogen_bonds_accepted": 0}, {"atoms": "Si2–O1", "group": "OH", "length_ang": 1.592, "bond_order": 0.85, "charge": -0.88, "hydrogen_bonds_accepted": 0, "angle_from_the_leaving_atom": 119}, {"atoms": "Si2–F3", "group": "F", "length_ang": 1.581, "bond_order": 0.67, "charge": -0.55, "hydrogen_bonds_accepted": 0, "angle_from_the_leaving_atom": 110}, {"atoms": "Si2–F4", "group": "F", "length_ang": 1.598, "bond_order": 0.62, "charge": -0.57, "hydrogen_bonds_accepted": 0, "angle_from_the_leaving_atom": 95}, {"atoms": "Si2–O7", "group": "OH₂", "length_ang": 2.403, "bond_order": 0.17, "charge": -0.73, "hydrogen_bonds_accepted": 0, "angle_from_the_leaving_atom": 71}], "other_changing_bonds": [{"atoms": "O7–H14", "length_ang": 1.856, "bond_order": 0.06}]}, {"point": "intermediate 1", "what": "an adduct", "molecules": "Si₂H₇O₃F₂⁺", "free_energy_at_25_C_kJ_per_mol": {"ωB97M-V": 58.9, "PBE0-D3(BJ)": 60.8, "r²SCAN-D4": 60.6, "LC-ωPBE-D3(BJ)": 59.3, "CCSD(T)": 63.1, "ωB97M-V in C-PCM": 42.6}, "energy_without_thermal_terms_by_ωB97M-V_kJ_per_mol": 13.1, "centre": "Si2", "centre's_charge": 2.04, "centre's_neighbours": [{"atoms": "Si2–O5", "group": "OH(Si), which leaves", "length_ang": 1.837, "bond_order": 0.44, "charge": -0.8, "hydrogen_bonds_accepted": 0}, {"atoms": "Si2–O1", "group": "OH", "length_ang": 1.616, "bond_order": 0.78, "charge": -0.89, "hydrogen_bonds_accepted": 0, "angle_from_the_leaving_atom": 87}, {"atoms": "Si2–F3", "group": "F", "length_ang": 1.599, "bond_order": 0.64, "charge": -0.57, "hydrogen_bonds_accepted": 0, "angle_from_the_leaving_atom": 91}, {"atoms": "Si2–F4", "group": "F", "length_ang": 1.599, "bond_order": 0.64, "charge": -0.57, "hydrogen_bonds_accepted": 0, "angle_from_the_leaving_atom": 91}, {"atoms": "Si2–O7", "group": "OH₂", "length_ang": 1.874, "bond_order": 0.42, "charge": -0.66, "hydrogen_bonds_accepted": 0, "angle_from_the_leaving_atom": 177}]}, {"point": "saddle 2", "what": "Between the two ends of its descents, Si2–O5 breaks and H14 moves from O7 to O5.", "unstable_mode_per_cm": "125i", "that_mode_mostly_changes": ["O5–H14", "Si2–O5"], "free_energy_at_25_C_kJ_per_mol": {"ωB97M-V": 91.3, "PBE0-D3(BJ)": 92.2, "r²SCAN-D4": 90.4, "LC-ωPBE-D3(BJ)": 94.2, "CCSD(T)": 95.7, "ωB97M-V in C-PCM": 81.3}, "energy_without_thermal_terms_by_ωB97M-V_kJ_per_mol": 51.8, "centre": "Si2", "centre's_charge": 2.11, "centre's_neighbours": [{"atoms": "Si2–O5", "group": "OH(Si), which leaves", "length_ang": 2.588, "bond_order": 0.11, "charge": -0.88, "hydrogen_bonds_accepted": 0}, {"atoms": "Si2–O1", "group": "OH", "length_ang": 1.585, "bond_order": 0.86, "charge": -0.88, "hydrogen_bonds_accepted": 0, "angle_from_the_leaving_atom": 83}, {"atoms": "Si2–F3", "group": "F", "length_ang": 1.582, "bond_order": 0.66, "charge": -0.57, "hydrogen_bonds_accepted": 0, "angle_from_the_leaving_atom": 166}, {"atoms": "Si2–F4", "group": "F", "length_ang": 1.577, "bond_order": 0.67, "charge": -0.55, "hydrogen_bonds_accepted": 0, "angle_from_the_leaving_atom": 78}, {"atoms": "Si2–O7", "group": "OH₂", "length_ang": 1.714, "bond_order": 0.54, "charge": -0.67, "hydrogen_bonds_accepted": 0, "angle_from_the_leaving_atom": 68}], "other_changing_bonds": [{"atoms": "O5–H14", "length_ang": 1.963, "bond_order": 0.04}]}, {"point": "the products' complex", "molecules": "SiH₂O₂F₂ + SiH₅O⁺", "free_energy_at_25_C_kJ_per_mol": {"ωB97M-V": 47.5, "PBE0-D3(BJ)": 42.4, "r²SCAN-D4": 46.0, "LC-ωPBE-D3(BJ)": 45.8, "CCSD(T)": 50.5, "ωB97M-V in C-PCM": 30.9}, "energy_without_thermal_terms_by_ωB97M-V_kJ_per_mol": 13.1, "centre": "Si2", "centre's_charge": 2.11, "centre's_neighbours": [{"atoms": "Si2–O5", "group": "OH₂(Si), which leaves", "length_ang": 3.639, "bond_order": 0, "charge": -0.68, "hydrogen_bonds_accepted": 0}, {"atoms": "Si2–O1", "group": "OH", "length_ang": 1.598, "bond_order": 0.81, "charge": -0.9, "hydrogen_bonds_accepted": 0}, {"atoms": "Si2–F3", "group": "F", "length_ang": 1.59, "bond_order": 0.66, "charge": -0.57, "hydrogen_bonds_accepted": 0}, {"atoms": "Si2–F4", "group": "F", "length_ang": 1.59, "bond_order": 0.66, "charge": -0.57, "hydrogen_bonds_accepted": 0}, {"atoms": "Si2–O7", "group": "OH", "length_ang": 1.627, "bond_order": 0.72, "charge": -0.85, "hydrogen_bonds_accepted": 1}], "imaginary_modes_counted_as_real_per_cm": ["31i"]}], "barrier": {"at_25_C_kJ_per_mol": {"ωB97M-V": 94.6, "PBE0-D3(BJ)": 96.4, "r²SCAN-D4": 96.8, "LC-ωPBE-D3(BJ)": 98.0, "CCSD(T)": 99.2, "ωB97M-V in C-PCM": 81.3}, "range_over_the_methods_kJ_per_mol": 17.9, "that_range_as_percent_of_ωB97M-V's_barrier": 19, "by_ωB97M-V_it_runs": "from the separate reactants to saddle 1", "its_parts_by_ωB97M-V_kJ_per_mol": {"energy_in_a_vacuum": -85.1, "the_continuum": 136.4, "zero_point_energy": 5.1, "thermal_enthalpy": -2.7, "minus_T_times_entropy": 40.9}, "the_same_rise_by_the_structures'_B3LYP-D4_kJ_per_mol": 99.3}, "rates": [{"celsius": 25, "barrier_by_ωB97M-V_kJ_per_mol": 94.6, "log10_of_the_rate_per_second_with_1_mol_per_L_of_etchant": {"ωB97M-V": -3.8, "PBE0-D3(BJ)": -4.1, "r²SCAN-D4": -4.2, "LC-ωPBE-D3(BJ)": -4.4, "CCSD(T)": -4.6, "ωB97M-V in C-PCM": -1.4}, "log10_of_the_dilute_rate_constant_from_the_separate_reactants_by_ωB97M-V_L_per_mol_s": -3.8}, {"celsius": 80, "barrier_by_ωB97M-V_kJ_per_mol": 101.8, "log10_of_the_rate_per_second_with_1_mol_per_L_of_etchant": {"ωB97M-V": -2.2, "PBE0-D3(BJ)": -2.4, "r²SCAN-D4": -2.5, "LC-ωPBE-D3(BJ)": -2.7, "CCSD(T)": -2.9, "ωB97M-V in C-PCM": -0.2}}, {"celsius": 160, "barrier_by_ωB97M-V_kJ_per_mol": 111.9, "log10_of_the_rate_per_second_with_1_mol_per_L_of_etchant": {"ωB97M-V": -0.5, "PBE0-D3(BJ)": -0.8, "r²SCAN-D4": -0.8, "LC-ωPBE-D3(BJ)": -0.9, "CCSD(T)": -1.1, "ωB97M-V in C-PCM": 1.1}}], "net_reaction": {"about": "That bond's reaction with the neutral reagent, between separate molecules in the continuum with no explicit water, each at 1 mol/L but for water, which is pure. Against eight measured equilibria, ωB97M-V's net reactions are 28 kJ/mol (109%) too favourable for the four in which HF replaces a borate's OH, and 6 (47%) off on average for the rest.", "smiles": "O + O[Si](F)(F)O[SiH3] >> O[SiH3] + O[Si](O)(F)F", "free_energy_at_25_C_kJ_per_mol": {"ωB97M-V": 1.2, "PBE0-D3(BJ)": 1.5, "r²SCAN-D4": 0.1, "LC-ωPBE-D3(BJ)": 3.1, "CCSD(T)": 3.9, "ωB97M-V in C-PCM": 1.9}, "energy_without_thermal_terms_by_ωB97M-V_kJ_per_mol": 16.8}, "starts_in_the_search": 13698, "series": ["Si–OSiH₃, with OH or F on the centre, in which what changes is the number of F groups on the centre", "Si(OH)F₂–OSiH₃ with each etchant"], "structures_ang": {"the separate cluster": ["O -1.799 0.250 1.042", "Si -0.204 0.268 1.256", "F 0.288 1.692 1.790", "F 0.234 -0.749 2.408", "O 0.548 -0.094 -0.092", "Si 0.784 -0.392 -1.704", "H -2.414 0.453 1.764", "H -0.520 -0.711 -2.328", "H 1.712 -1.537 -1.819", "H 1.371 0.819 -2.318"], "the reactants' complex": ["O -0.957 1.212 -0.777", "Si -0.724 1.298 0.835", "F -2.131 1.306 1.578", "F -0.056 2.693 1.206", "O 0.166 0.087 1.304", "Si 1.140 -1.248 1.452", "O 0.009 -0.481 -2.434", "H -0.384 0.188 -1.755", "H 1.614 -1.620 0.100", "H 0.335 -2.337 2.044", "H 2.274 -0.889 2.329", "H 0.831 -0.864 -2.064", "H -0.627 -1.214 -2.562", "H -1.491 1.870 -1.256"], "saddle 1": ["O -2.218 0.303 0.331", "Si -0.801 -0.267 0.780", "F -0.266 -0.024 2.248", "F -1.012 -1.851 0.727", "O 0.496 -0.239 -0.346", "Si 1.282 -1.561 -1.265", "O -0.029 1.997 0.559", "H -2.416 1.253 0.305", "H 0.196 -2.144 -2.065", "H 1.827 -2.455 -0.234", "H 2.289 -0.815 -2.034", "H 0.360 2.421 1.342", "H -0.538 2.687 0.099", "H 0.830 0.694 -0.447"], "intermediate 1": ["O -0.890 0.160 -0.793", "Si 0.603 0.542 -0.306", "F 1.885 -0.295 -0.767", "F 0.888 1.764 0.686", "O 0.333 -0.589 1.117", "Si -1.062 -1.596 1.440", "O 0.955 1.714 -1.726", "H -1.272 0.517 -1.609", "H -0.649 -2.295 2.670", "H -2.209 -0.701 1.654", "H -1.219 -2.506 0.296", "H 1.064 -0.650 1.764", "H 1.090 1.370 -2.630", "H 0.483 2.565 -1.796"], "saddle 2": ["O -0.085 -2.180 -0.741", "Si -0.143 -0.766 -1.457", "F -0.119 -1.061 -3.011", "F -1.394 0.160 -1.205", "O 0.278 0.100 0.945", "Si -0.767 1.142 1.769", "O 1.264 0.208 -1.372", "H -0.160 -2.299 0.220", "H -0.110 1.569 3.024", "H -0.987 2.280 0.856", "H -2.037 0.442 2.061", "H 1.922 0.354 -2.086", "H 0.804 -0.514 1.487", "H 1.534 0.564 -0.490"], "the products' complex": ["O -0.787 1.342 0.637", "Si 0.551 1.982 0.043", "F 1.525 2.562 1.157", "F 0.295 3.200 -0.946", "O 0.149 -1.548 -0.749", "Si -0.931 -2.000 0.559", "O 1.245 0.740 -0.747", "H -1.404 1.804 1.227", "H -0.959 -3.469 0.467", "H -0.236 -1.478 1.743", "H -2.238 -1.379 0.299", "H 0.631 -0.634 -0.796", "H 0.087 -1.940 -1.643", "H 2.073 0.817 -1.252"]}, "run_times": ["search by a learned potential (OrbMol-v2) plus a model of solvation (14 atoms): 1,115 s on 16 vCPUs (AMD EPYC).", "convergence of saddles, with the descents to their ends, by B3LYP-D4 in C-PCM water, in PySCF, 2 runs (14 atoms): 341 to 373 s each on 4 vCPUs (AMD EPYC).", "relaxation of the lowest candidates by B3LYP-D4 in C-PCM water, in PySCF, 8 runs (3 to 14 atoms): 15 to 421 s each on 4 vCPUs (AMD EPYC).", "vibrations by B3LYP-D4 in C-PCM water, in PySCF, 5 runs (14 atoms): 91 to 180 s each on 16 vCPUs (AMD EPYC, Intel Xeon).", "search by a learned potential (OrbMol-v2) plus a model of solvation, 5 runs (3 to 10 atoms): 10 to 237 s each on 4 vCPUs (AMD EPYC, Intel Xeon).", "vibrations by B3LYP-D4 in C-PCM water, in PySCF, 5 runs (3 to 10 atoms): 7 to 150 s each on 4 vCPUs (AMD EPYC, Intel Xeon).", "def2-TZVPD single points in PySCF, in four functionals in SMD water, and in ωB97M-V also in C-PCM and a vacuum, 10 runs (3 to 14 atoms): 18 to 255 s each on 4 vCPUs (AMD EPYC, Intel Xeon)."]}